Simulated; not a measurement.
{"series": "Ir(EtCp)* + H* → Ir* + EtCpH* (EtCpH is 1-ethylcyclopentadiene, C7H10) (EtCp is ethylcyclopentadienyl, C7H9), on the clean faces of conductors", "what_changes": "the face", "about": "These values are gathered from the members' own records, and the series may have further members that aren't given here. A pair of members is compared in the methods that have both. The methods disagree on it if two put it in opposite orders, each by more than any stated margin, and it's otherwise too close to tell if one is within that margin. Signs are counted likewise. A percentage is null where the mean size is within the margin. Agreement between methods doesn't show that they're right.", "quantities": [{"quantity": "the reaction's energy, in eV", "methods_and_checks": ["Plane-wave PAW DFT. rev-vdW-DF2 made the structures and vibrations, from starts that learned potentials proposed, and r²SCAN+rVV10, optB88-vdW and RPBE are single points on those structures. optB88-vdW is close kin to rev-vdW-DF2, so their agreement shows little, and RPBE has no dispersion, so it binds large fragments too weakly. A star marks what is adsorbed. Each fragment is alone in its cell on a clean face, where a film that grows is crowded and rough. Energies are electronic, with no zero-point energy unless they say so. Against 9 binding energies of H, O and small molecules on Ru, Rh and Ir, derived from measurements, the mean absolute error was 0.33 eV (29% of the mean size) in rev-vdW-DF2, 0.49 (43%) in r²SCAN+rVV10, 0.33 (29%) in optB88-vdW and 0.29 (25%) in RPBE. In rev-vdW-DF2, all of them were too strong. RPBE's error is mostly that of NH₃ and two alkanes, which it binds too weakly or not at all. In rev-vdW-DF2, 7 differences between them of over 0.2 eV (0.61 on average) were 25% off, and 100% had the right sign. So rev-vdW-DF2 missed our pass mark (0.2 eV and 25%, with differences under 50% off and 85% right in sign). Trends between faces are barely tested. No measured case had a halogen, a precursor or a large ligand, or was on Mo or a compound. In all 26 whole reactions that were checked against tabulated enthalpies (of metal halides, carbonyls and RuO₄), all four methods put the way from the gaseous precursor to the film too far uphill, by a mean 1.6 to 1.9 eV a molecule (47% to 57% of the mean size). Their spread doesn't show this error, and how it's shared among the steps is unknown."], "members": [{"member": "Ir(100)", "rev-vdW-DF2": 0.69, "r²SCAN+rVV10": 0.85, "optB88-vdW": 0.67, "RPBE": 1.27}, {"member": "Ir(111)", "rev-vdW-DF2": 1.07, "r²SCAN+rVV10": 1.17, "optB88-vdW": 1.1, "RPBE": 1.79}, {"member": "Ir(211)", "note": "Ir(EtCp)* has a ring that lies on the slab, and holds its Ir by only one carbon, so it's well on the way to splitting.", "rev-vdW-DF2": 0.36, "r²SCAN+rVV10": 0.47, "optB88-vdW": 0.28, "RPBE": 0.25}, {"member": "IrAl(110)", "rev-vdW-DF2": 1.03, "r²SCAN+rVV10": 1.12, "optB88-vdW": 1.09, "RPBE": 1.37}, {"member": "IrSi(011)", "rev-vdW-DF2": 1.03, "r²SCAN+rVV10": 1.41, "optB88-vdW": 0.88, "RPBE": 1.53}], "agreement": {"margin": 0.05, "all methods but RPBE": {"on_each_member's_sign": {"agree": 5, "disagree": 0}, "on_each_pair's_order": {"agree": 7, "disagree": 2, "too_close_to_tell": 1}}, "all methods": {"on_each_member's_sign": {"agree": 5, "disagree": 0}, "on_each_pair's_order": {"agree": 7, "disagree": 2, "too_close_to_tell": 1}}, "r²SCAN+rVV10 against rev-vdW-DF2": {"on_each_member's_sign": {"agree": 5, "disagree": 0}, "on_each_pair's_order": {"agree": 7, "disagree": 0, "too_close_to_tell": 3}, "mean_difference": 0.168, "mean_absolute_difference_as_percent_of_the_mean_size": 20.1, "mean_absolute_difference_in_changes_between_members_as_percent_of_their_mean_size": 36.4}, "optB88-vdW against rev-vdW-DF2": {"on_each_member's_sign": {"agree": 5, "disagree": 0}, "on_each_pair's_order": {"agree": 7, "disagree": 0, "too_close_to_tell": 3}, "mean_difference": -0.032, "mean_absolute_difference_as_percent_of_the_mean_size": 8.1, "mean_absolute_difference_in_changes_between_members_as_percent_of_their_mean_size": 30.1}, "RPBE against rev-vdW-DF2": {"on_each_member's_sign": {"agree": 5, "disagree": 0}, "on_each_pair's_order": {"agree": 7, "disagree": 0, "too_close_to_tell": 3}, "mean_difference": 0.406, "mean_absolute_difference_as_percent_of_the_mean_size": 53.8, "mean_absolute_difference_in_changes_between_members_as_percent_of_their_mean_size": 108.0}}}, {"quantity": "the barrier, as the rise from the reactants to the highest of them, the top and the products, in eV", "methods_and_checks": ["Plane-wave PAW DFT. rev-vdW-DF2 made the structures and vibrations, from starts that learned potentials proposed, and r²SCAN+rVV10, optB88-vdW and RPBE are single points on those structures. optB88-vdW is close kin to rev-vdW-DF2, so their agreement shows little, and RPBE has no dispersion, so it binds large fragments too weakly. A star marks what is adsorbed. Each fragment is alone in its cell on a clean face, where a film that grows is crowded and rough. Energies are electronic, with no zero-point energy unless they say so. Against 15 barriers of small molecules on Ru, Rh, Ir and NiAl, derived from measurements (three are those of functionals that match molecular beams, one of them RPBE), the mean absolute error was 0.41 eV (46% of the mean size) in rev-vdW-DF2, 0.50 (55%) in r²SCAN+rVV10, 0.35 (39%) in optB88-vdW and 0.16 (18%) in RPBE. On average rev-vdW-DF2 put the 7 from the gas 0.56 eV (77%) too low, the 5 splittings on the surface 0.29 eV (31%) too low and the 3 recombinations 0.28 eV (22%) too high. In rev-vdW-DF2, 29 differences between them of over 0.2 eV (0.87 on average) were 58% off, and 86% had the right sign. So rev-vdW-DF2 missed our pass mark (0.2 eV and 25%, with differences under 50% off and 85% right in sign). RPBE met it. Trends between faces are barely tested. No measured case had a halogen, a precursor or a large ligand, or was on Mo or a silicide. In all 26 whole reactions that were checked against tabulated enthalpies (of metal halides, carbonyls and RuO₄), all four methods put the way from the gaseous precursor to the film too far uphill, by a mean 1.6 to 1.9 eV a molecule (47% to 57% of the mean size). Their spread doesn't show this error, and how it's shared among the steps is unknown."], "members": [{"member": "Ir(100)", "note": "On the lowest proposed path DFT couldn't converge this step's saddle, so the barrier is only an estimate, which may be too high or too low.", "r²SCAN+rVV10": 3.36, "optB88-vdW": 2.85, "RPBE": 3.22}, {"member": "Ir(111)", "note": "On the lowest proposed path DFT couldn't converge this step's saddle, so the barrier is only an estimate, which may be too high or too low. ", "rev-vdW-DF2": 1.86, "r²SCAN+rVV10": 1.97, "optB88-vdW": 1.87, "RPBE": 2.45}, {"member": "Ir(211)", "note": "Ir(EtCp)* has a ring that lies on the slab, and holds its Ir by only one carbon, so it's well on the way to splitting. ", "rev-vdW-DF2": 1.52, "r²SCAN+rVV10": 1.66, "optB88-vdW": 1.49, "RPBE": 1.39}, {"member": "IrAl(110)", "rev-vdW-DF2": 2.12, "r²SCAN+rVV10": 2.3, "optB88-vdW": 2.12, "RPBE": 2.49}, {"member": "IrSi(011)", "rev-vdW-DF2": 2.48, "r²SCAN+rVV10": 2.86, "optB88-vdW": 2.4, "RPBE": 2.92}]}]}